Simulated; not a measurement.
{"formula": "Fr2K5O2Br3", "space_group": "I4/mmm", "property": "refractive index and optical absorption", "method": {"name": "r²SCAN+rVV10 by independent particles, moved to HSE06's gap, without excitons, local fields, phonons or spin–orbit coupling", "program": "dft", "known_error": "In our tests on 54 crystals with direct gaps over 1.2 eV, it missed the refractive index measured below the gap by 3% on average, while Abbe numbers were about a quarter too high, and absorption near the edge was often only half the measured."}, "notes": ["The onsets share the error of HSE06's gap. In our tests on 150 semiconductors to which it gave 1 to 4 eV, HSE06 missed the measured gap by 0.3 eV on average, and was up to about 1 eV too narrow in ionic ones.", "The remaining notes are on the crystal's structure and ground state.", "Nearly all the compounds of Fr from which the hull is built are copies of like elements' compounds, so a missing competing phase is likelier than usual.", "The gap in r²SCAN+rVV10 is typically 20 to 30% too narrow, by our tests."], "values": {"refractive_index_at_long_wavelengths": 1.7, "electronic_permittivity": 2.91, "refractive_index_at_589_nm": 1.79, "refractive_index_at_589_nm_by_polarisation": {"across c": 1.73, "along c": 1.91}, "birefringence_at_long_wavelengths": 0.099, "birefringence_at_589_nm": 0.189, "abbe_number": null, "onset_of_direct_absorption_at_1_per_μm_eV": 2.22, "onset_above_band_gap_eV": 0.07, "onset_of_direct_absorption_at_10_per_μm_eV": 5.26, "direct_absorption_at_589_nm_per_μm": 0, "efficiency_of_an_ideal_solar_cell_0.5_μm_thick_by_direct_absorption_percent": 15.9}, "structure": {"cell": {"a": 5.224, "c": 28.087}, "sites": [["Fr", "4e", 0, 0, 0.1912], ["K", "2a", 0, 0, 0], ["K", "8g", 0, 0.5, 0.0896], ["O", "4e", 0, 0, 0.0923], ["Br", "2b", 0, 0, 0.5], ["Br", "4e", 0, 0, 0.3323]], "relaxed_in": "r²SCAN+rVV10", "starting_structure": "a guess, made by putting other elements into another crystal's structure, with its cell estimated from like compounds, by learned potentials and a fit to DFT's volumes"}, "ground_state": {"method": "r²SCAN+rVV10", "program": "dft", "energy_above_hull_meV_per_atom": 0, "magnetic_order": "none"}, "notes_on_the_results": {"notes": ["Every transition is moved up by 0.84 eV, which makes the least direct gap 2.16 eV, as in HSE06. That is also its band gap.", "The transition across r²SCAN+rVV10's least direct gap, at Γ, is weak: its Kane energy 2|p|²/m is 0.20 eV, as a mean over polarisations (0.31 across c and 0.00 along c). That is summed over the 2 transitions within about 0.03 eV of the lowest. No transition at that point up to 3.0 eV higher has a mean Kane energy of 1 eV.", "Some polarisation reaches 1 per μm at 2.20 eV, and at 2.86 eV all of them do, a spread of 0.66 eV. By axis, it is first reached at 2.86 eV across c and 2.20 eV along c.", "Up to 9 eV, the mean ε₂, smoothed by 0.1 eV, has peaks of 0.57 at 3.9 eV, 0.55 at 4.5 eV and 2.7 at 7.4 eV.", "The mean index rises by 0.0177 from 656 to 486 nm, for an Abbe number of 44.8, which doesn't count, since the crystal absorbs at or near those wavelengths.", "Sunlight (AM1.5G) offers 11.4 mA/cm² above the band gap of 2.16 eV, of which a film 500 nm thick on a mirror, with no reflection at its front, absorbs 9.3. With only the radiative loss of a perfect absorber with that gap, a film's efficiency would be 15.9%."]}, "run_times": {"this_property": ["HSE06 single point with band energies (12 atoms, 49 k-points, bands at 4 k-points): 23 s on 32 vCPUs (Intel Xeon).", "r²SCAN+rVV10 single point with independent-particle optics, 2 runs (12 atoms, 49 k-points): 42 s (1 k-point for the optics, 20 empty bands) and 5.5 min (67 empty bands, k·p interpolation between the k-points) on 4 vCPUs (Intel Xeon).", "Together these used 37 vCPU-minutes."]}}